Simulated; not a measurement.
{"formula": "Y8P4Se3S", "space_group": "R-3m", "property": "plasma frequency and Fermi velocity", "method": {"name": "r²SCAN", "program": "The DFT code and BoltzTraP2 26.3.1", "known_error": "In our tests on 28 metals, its plasma frequencies missed the measured ones by 13% in the median and were mostly too high, most of all in the magnets Fe and FeSn, at 1.7 and 2.6 times the measured."}, "notes": ["BoltzTraP2 interpolated the bands from 3281 irreducible k-points. The sums over the Fermi surface are at 300 K, without spin–orbit coupling. The plasma frequency is Drude's, unscreened. All electrons are taken to have one mean free path λ, which isn't calculated. Correlations that make electrons heavier are left out."], "values": {"plasma_frequency_eV": 4.35, "rms_fermi_velocity_1e5_m_per_s": 7.11, "resistivity_times_mean_free_path_1e-16_ohm_m2": 19.3, "lowest_plasma_frequency_eV": 3.68, "highest_plasma_frequency_eV": 4.65, "resistivity_times_mean_free_path_along_best_axis_1e-16_ohm_m2": 17.0, "resistivity_times_mean_free_path_along_worst_axis_1e-16_ohm_m2": 26.1}, "structure": {"cell": {"a": 8.021, "c": 19.932}, "sites": [["Y", "6c", 0, 0, 0.2573], ["Y", "18h", 0.1645, 0.8355, 0.5894], ["P", "3a", 0, 0, 0], ["P", "9e", 0.5, 0, 0], ["Se", "9d", 0.5, 0, 0.5], ["S", "3b", 0, 0, 0.5]], "relaxed_in": "r²SCAN", "starting_structure": "a calculated one from the Alexandria database"}, "ground_state": {"method": "r²SCAN", "program": "dft", "energy_above_hull_meV_per_atom": 4, "magnetic_order": "none"}, "notes_on_the_results": {"notes": ["The plasma frequency is 4.65 eV in the ab plane and 3.68 along c, with a root mean square of 4.35. On their own k-mesh, these sums have 0.33 states per eV and atom at the Fermi level.", "The resistivity times λ is 17.0 × 10⁻¹⁶ Ω m² in the ab plane and 26.1 along c, with a harmonic mean of 19.3."]}, "run_times": {"this_property": ["r²SCAN single point with band energies, 13 runs (16 atoms, 5×5×5 k-mesh): from 10 s (bands at 32 k-points) to 67 s (bands at 1,094 k-points) on 16 vCPUs (AMD EPYC), summing to 8.1 min.", "BoltzTraP2, band interpolation and Boltzmann transport, 5 runs (16 atoms, 6 bands): from 5 s (65 irreducible k-points) to 12 s (1,156 irreducible k-points) on 4 vCPUs (AMD EPYC), summing to 37 s.", "BoltzTraP2, band interpolation and Boltzmann transport (16 atoms, 6 bands, 3,281 irreducible k-points): 50 s on 32 vCPUs (AMD EPYC).", "Together these used 2.6 vCPU-hours."]}}